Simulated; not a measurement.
{"material": "amorphous As₂₈Se₇₂", "nominal_atomic_percent": {"As": 28.0, "Se": 72.0}, "how_its_cells_were_made": "A learned potential (a NEP) cooled 6 melts of about 100 atoms (starting temperature 1200 K) at 0.7 K/ps, under 0.3 GPa, and another, PET-MAD, annealed them. VASP, in r²SCAN+rVV10 without spin, then relaxed each glass's atoms and volume at 0 K. The melts were cooled under a load, which was chosen to bring six trial glasses near their measured densities. So fast a quench leaves more disorder than a real glass has, and the composition may really crystallise or unmix.", "cell": "Number 1 of 6. One cell's values scatter about the glass's.", "atoms_in_the_cell": {"As": 28, "Se": 72}, "structure": {"method": "A learned potential's quench, last relaxed in r²SCAN+rVV10 by our DFT code.", "cubic_cell_side_angstrom": 14.431, "positions_angstrom": {"As": [[5.4, 12.33, 2.73], [0.83, 11.09, 9.27], [0.17, 1.86, 0.57], [1.28, 4.08, 10.51], [7.02, 10.03, 7.4], [1.83, 3.09, 3.23], [3.54, 10.24, 0.06], [4.91, 3.6, 10.12], [9.78, 4.86, 8.69], [4.13, 8.16, 6.14], [6.74, 4.89, 8.01], [5.48, 8.29, 2.86], [1.39, 14.07, 8.1], [8.73, 1.11, 8.47], [0.02, 7.99, 11.32], [8.53, 13.67, 2.51], [11.53, 10.56, 10.8], [0.16, 0.23, 4.76], [5.23, 0.38, 8.92], [2.58, 6.74, 13.96], [9.83, 8.58, 13.61], [1.74, 13.78, 12.95], [3.62, 3.79, 6.58], [10.94, 0.67, 0.02], [5.11, 2.53, 13.54], [13.32, 3.98, 8.09], [5.2, 0.6, 5.15], [7.96, 4.24, 1.03]], "Se": [[4.78, 9.4, 8.11], [11.59, 8.95, 3.97], [4.03, 13.44, 12.17], [2.33, 11.77, 1.53], [11.21, 8.27, 11.67], [0.18, 13.27, 10.04], [10.83, 2.2, 6.23], [7.34, 12.33, 4.17], [12.58, 13.38, 4.11], [11.3, 13.3, 6.91], [12.94, 3.56, 0.11], [7.52, 2.67, 13.71], [7.75, 8.84, 3.53], [4.37, 3.9, 1.0], [9.96, 11.5, 6.1], [0.88, 5.32, 8.44], [13.28, 8.9, 0.67], [0.93, 4.98, 1.94], [4.3, 9.81, 4.37], [11.96, 5.79, 8.91], [7.24, 0.61, 10.31], [2.23, 7.61, 10.39], [3.76, 13.47, 4.09], [13.37, 5.6, 3.13], [5.99, 3.58, 6.13], [1.82, 8.49, 6.97], [7.41, 6.66, 6.52], [13.04, 11.46, 12.44], [6.08, 13.64, 7.02], [7.79, 11.3, 9.27], [0.19, 8.38, 5.32], [13.03, 9.93, 9.03], [3.61, 8.1, 12.22], [11.47, 2.52, 13.05], [0.32, 6.49, 13.17], [8.53, 6.65, 12.89], [10.74, 2.04, 3.9], [1.43, 1.76, 12.89], [4.61, 4.53, 12.29], [8.35, 8.15, 8.09], [6.96, 6.29, 0.17], [9.4, 11.9, 13.48], [13.99, 0.84, 7.02], [13.73, 11.43, 3.5], [2.4, 8.5, 1.23], [7.11, 11.85, 12.79], [7.05, 10.13, 11.24], [8.49, 1.49, 3.42], [10.44, 13.77, 12.48], [0.62, 10.19, 12.24], [5.78, 9.73, 0.94], [2.85, 2.44, 9.67], [1.25, 11.93, 7.0], [2.85, 13.91, 0.7], [11.61, 9.79, 6.16], [8.78, 6.75, 3.01], [13.89, 6.09, 5.33], [9.55, 4.25, 6.34], [4.24, 12.82, 9.91], [12.98, 11.16, 1.16], [10.54, 6.86, 4.55], [13.23, 14.34, 0.46], [6.46, 14.05, 1.33], [13.77, 2.71, 10.13], [10.29, 2.66, 9.56], [14.04, 2.48, 4.04], [2.81, 4.86, 4.56], [10.29, 13.76, 9.01], [6.12, 3.67, 2.5], [3.13, 1.49, 5.97], [11.29, 7.64, 0.91], [4.73, 5.76, 9.03]]}}, "density": {"method": "The volume that VASP's r²SCAN+rVV10 gave after the learned potential's quench.", "known_error": "It was about 4% under the measured density in 32 chalcogenide glasses and films.", "g_per_cm3": 4.3}, "thermal_conductivity": {"method": "Calculated by the harmonic theory of Allen and Feldman, in r²SCAN+rVV10 without spin, by our plane-wave PAW DFT code. That relaxed the cell's atoms again at its volume, to 0.003 eV/Å, and found its force constants by perturbation theory, at 300 eV and Γ. They were interpolated to 4×4×4 wavevectors, with the long-ranged forces of the Born charges. A mode's diffusivity sums its couplings to the others by the heat flux, and we gave that sum's delta function a Gaussian's standard deviation of 0.36 meV, which is four spacings of the lower half of the modes. The modes have Bose–Einstein statistics, and the structure is frozen at every temperature. Anharmonicity, the long free paths of sound waves, any electrons' heat and a film's interfaces are left out.", "known_error": "It usually reads low, and it failed its check on changes. For about 35 chalcogenide glasses and films at room temperature, it gave a median of about 0.75 of the measured value, and 0.6 to 1.15 for eight in ten. Most bulk selenides read about 0.7, as did Ge₂Sb₂Te₅, the best-measured film, while one laboratory's films and two Te-rich glasses mostly read high. It followed the changes among bulk Ge–Ga–Se glasses, but among like tellurides it did worse than assuming none. Other temperatures are unchecked, and many such glasses soften or crystallise below 600 K.", "at_300_k_w_per_m_k": 0.14, "along_x_y_and_z_at_300_k_w_per_m_k": [0.146, 0.131, 0.144], "by_temperature_w_per_m_k": {"100 K": 0.126, "150 K": 0.134, "200 K": 0.137, "250 K": 0.139, "300 K": 0.14, "400 K": 0.141, "500 K": 0.142, "600 K": 0.142}}, "dielectric_response": {"method": "Perturbation theory in r²SCAN+rVV10 by our DFT code, on one shifted k-point, with the ions' part from the harmonic modes at Γ. One soft mode can dominate that part in a cell.", "known_error": "These weren't checked against measurements, and defect levels in a quenched cell's gap can inflate them. In 99 chalcogenide cells the electronic constant was a median 6% above that of a method in VASP, and the static one 9%.", "electronic_dielectric_constant": 7.87, "static_dielectric_constant": 10.1, "mean_born_charges_e": {"As": 1.71, "Se": -0.67}}, "run_times": ["r²SCAN+rVV10 relaxation, perturbation theory with a field and Allen–Feldman sums in our DFT code (100 atoms): 1,208 s on 16 vCPUs (AMD EPYC)."]}